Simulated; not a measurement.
{"material": "amorphous LaYO₃ on GaN", "family": "amorphous insulators on GaN and silicon carbide", "design": {"channel": "GaN", "host": "Y", "guest": "La", "share": 0.5, "nitrogen": 0}, "what": "one cell of amorphous LaYO₃", "formula": "La19Y19O57", "method": "Quenched from the melt with the learned potential PET-MAD, which also gave the vibrations, and relaxed with its cell in r²SCAN (our DFT code). The gap with vibrations is from one snapshot, so its difference from the gap at rest is noisy. A gap is at Γ. It passes over one filled level for every 20 anions, and up to as many empty ones that are spread over fewer than ten atoms. The optical permittivity is from r²SCAN in VASP.", "check_against_measurements": {"summary": "Barriers for holes were compared with 18 photoemission values from three groups, mostly of simple oxides on GaN. A change of insulator within one group's values was 0.63 eV off, against 1.03 eV for predicting no change, but among the metal oxides alone it was hardly better than predicting no change. Barriers for electrons failed the same check (1.6 eV off, no better than no change), and oxynitrides, the interface's own dipole and the other properties are unchecked.", "properties": {"barrier for holes": {"bar": "missed, with an error in a change of 0.63 eV, where 0.5 was allowed and predicting no change gives 1.03", "least_change_taken_as_resolved": "0.65 eV"}}, "failed": {"barrier for electrons": "an error in a change of 1.63 eV, against a bar of 0.50 and 1.60 for predicting no change"}}, "caveats": ["The hybrid's gaps of these glasses can miss those of real films by about 2 eV either way. Silica's is 9.9 eV against a measured 8.9 (Afanas'ev and Stesmans, 2000), and MgO's barriers on GaN are 2.3 eV for holes and 0.1 for electrons, against a measured 1.2 and 2.8 (Supardan and colleagues, 2019)."], "caution": "Some of these results are doubtful; see the notes after them.", "quench_ps": 13.8, "partly_crystallised": false, "density_g_cm3": 5.519, "optical_permittivity_zz": 4.012, "gap_ev": {"r2scan": 3.783, "hse06": 4.761, "dielectric_dependent_pbe0": 5.487, "dielectric_dependent_pbe0_with_vibrations": 5.405}, "cations": {"La": {"anions_around": 6.158, "median_bond_angstrom": 2.452}, "Y": {"anions_around": 5.947, "median_bond_angstrom": 2.278}}, "largest_force_left_ev_angstrom": 0.03, "structure_from_learned_potential": {"lattice_angstrom": [[11.64, 0.0, 0.0], [0.0, 11.64, 0.0], [0.0, 0.0, 11.64]], "sites_fractional": [["O", 0.9398, 0.9435, 0.5891], ["La", 0.021, 0.5424, 0.9618], ["O", 0.3045, 0.4859, 0.2001], ["O", 0.4225, 0.3068, 0.0849], ["La", 0.1678, 0.8822, 0.9707], ["O", 0.8025, 0.4774, 0.5973], ["O", 0.8886, 0.3761, 0.981], ["O", 0.6077, 0.7106, 0.8415], ["O", 0.7432, 0.28, 0.4447], ["O", 0.7465, 0.969, 0.8379], ["O", 0.7692, 0.7517, 0.6197], ["O", 0.764, 0.0566, 0.3654], ["O", 0.4352, 0.4846, 0.8846], ["Y", 0.5814, 0.3865, 0.987], ["La", 0.2848, 0.4183, 0.0045], ["La", 0.997, 0.7448, 0.2199], ["O", 0.4855, 0.7552, 0.1646], ["Y", 0.6504, 0.4351, 0.4749], ["O", 0.6621, 0.3044, 0.1479], ["O", 0.5368, 0.2367, 0.8813], ["Y", 0.778, 0.8927, 0.4608], ["La", 0.1483, 0.0283, 0.2393], ["La", 0.6735, 0.117, 0.1902], ["Y", 0.3425, 0.1798, 0.4903], ["O", 0.262, 0.0357, 0.8649], ["Y", 0.6139, 0.1092, 0.7802], ["O", 0.7683, 0.1999, 0.7134], ["O", 0.5033, 0.3177, 0.4913], ["O", 0.985, 0.9117, 0.854], ["O", 0.2993, 0.593, 0.5912], ["Y", 0.3728, 0.1412, 0.994], ["La", 0.5181, 0.8537, 0.9941], ["O", 0.4881, 0.1479, 0.6411], ["Y", 0.8068, 0.4249, 0.163], ["O", 0.6993, 0.4627, 0.8524], ["O", 0.6005, 0.8217, 0.3911], ["Y", 0.1147, 0.9801, 0.5125], ["Y", 0.6285, 0.1454, 0.4935], ["O", 0.7218, 0.8064, 0.0614], ["O", 0.1393, 0.6848, 0.0506], ["O", 0.3314, 0.7939, 0.8744], ["O", 0.5087, 0.1196, 0.3503], ["Y", 0.6338, 0.8565, 0.7139], ["Y", 0.8829, 0.0496, 0.7342], ["O", 0.2755, 0.3022, 0.6344], ["O", 0.0473, 0.1083, 0.3952], ["Y", 0.1839, 0.715, 0.4805], ["La", 0.4524, 0.3419, 0.7122], ["Y", 0.184, 0.1847, 0.7677], ["O", 0.2714, 0.3046, 0.361], ["O", 0.1951, 0.1459, 0.0815], ["Y", 0.8537, 0.9306, 0.9968], ["O", 0.7667, 0.5057, 0.3294], ["La", 0.2994, 0.6861, 0.1907], ["Y", 0.7114, 0.5892, 0.7123], ["O", 0.0435, 0.6298, 0.5827], ["La", 0.9727, 0.7714, 0.7039], ["O", 0.8852, 0.6015, 0.1024], ["La", 0.9098, 0.5684, 0.4489], ["La", 0.4773, 0.6775, 0.4872], ["O", 0.0951, 0.8489, 0.3712], ["O", 0.013, 0.912, 0.1105], ["La", 0.4382, 0.9339, 0.2951], ["O", 0.5359, 0.5405, 0.3548], ["La", 0.8682, 0.3561, 0.7776], ["Y", 0.1349, 0.4111, 0.2796], ["La", 0.4447, 0.364, 0.2814], ["La", 0.1502, 0.4519, 0.6059], ["La", 0.9989, 0.2218, 0.0415], ["O", 0.8324, 0.0982, 0.0654], ["O", 0.3368, 0.7539, 0.3741], ["O", 0.0227, 0.3895, 0.4503], ["O", 0.5533, 0.5352, 0.6278], ["La", 0.6628, 0.6792, 0.248], ["O", 0.2838, 0.022, 0.3914], ["O", 0.6508, 0.535, 0.0927], ["Y", 0.7414, 0.6383, 0.9702], ["O", 0.2357, 0.0737, 0.6244], ["O", 0.278, 0.8941, 0.1453], ["O", 0.6885, 0.9958, 0.6016], ["O", 0.9974, 0.1816, 0.8146], ["La", 0.4041, 0.6448, 0.7705], ["O", 0.1778, 0.8366, 0.6306], ["O", 0.1047, 0.402, 0.0864], ["O", 0.5044, 0.9628, 0.8218], ["O", 0.3026, 0.2739, 0.8731], ["Y", 0.3375, 0.9348, 0.7208], ["O", 0.8783, 0.6373, 0.8341], ["O", 0.463, 0.8021, 0.6479], ["Y", 0.9154, 0.2345, 0.3958], ["O", 0.5069, 0.0263, 0.0969], ["O", 0.8414, 0.7469, 0.3473], ["O", 0.1056, 0.5975, 0.3296], ["O", 0.074, 0.4309, 0.787], ["O", 0.9445, 0.3024, 0.2276]]}, "structure_after_r2scan": {"lattice_angstrom": [[11.604, -0.252, -0.129], [-0.252, 11.886, 0.128], [-0.129, 0.128, 11.44]], "sites_fractional": [["O", 0.9407, 0.9484, 0.5862], ["La", 0.0225, 0.5513, 0.9792], ["O", 0.3104, 0.4759, 0.1966], ["O", 0.417, 0.289, 0.0818], ["La", 0.1692, 0.8881, 0.9779], ["O", 0.8046, 0.484, 0.6024], ["O", 0.8797, 0.3862, 0.9772], ["O", 0.6081, 0.7078, 0.8397], ["O", 0.7494, 0.2853, 0.4605], ["O", 0.7428, 0.9645, 0.8383], ["O", 0.7647, 0.7607, 0.6237], ["O", 0.7723, 0.0658, 0.3725], ["O", 0.4223, 0.4723, 0.8872], ["Y", 0.569, 0.3893, 0.9857], ["La", 0.2611, 0.3792, 0.9969], ["La", 0.9985, 0.7602, 0.2267], ["O", 0.4779, 0.762, 0.1627], ["Y", 0.6505, 0.4353, 0.4753], ["O", 0.6444, 0.3141, 0.1575], ["O", 0.5452, 0.2353, 0.8844], ["Y", 0.7773, 0.8929, 0.4605], ["La", 0.1693, 0.0823, 0.2304], ["La", 0.6879, 0.1303, 0.1883], ["Y", 0.3452, 0.1747, 0.4875], ["O", 0.2624, 0.0266, 0.8627], ["Y", 0.6123, 0.1069, 0.7888], ["O", 0.7614, 0.1982, 0.7128], ["O", 0.5011, 0.3137, 0.48], ["O", 0.9836, 0.9184, 0.8507], ["O", 0.2978, 0.5848, 0.6028], ["Y", 0.3808, 0.1268, 0.9936], ["La", 0.531, 0.8564, 0.9953], ["O", 0.4929, 0.1498, 0.6412], ["Y", 0.7995, 0.4269, 0.1646], ["O", 0.6907, 0.4631, 0.846], ["O", 0.6027, 0.8203, 0.3921], ["Y", 0.1149, 0.9759, 0.5019], ["Y", 0.6329, 0.1465, 0.4976], ["O", 0.7291, 0.8006, 0.0632], ["O", 0.1375, 0.703, 0.0735], ["O", 0.3295, 0.7882, 0.8818], ["O", 0.516, 0.1144, 0.3477], ["Y", 0.6292, 0.8579, 0.7121], ["Y", 0.8768, 0.0503, 0.7269], ["O", 0.2674, 0.297, 0.6221], ["O", 0.0508, 0.1104, 0.3876], ["Y", 0.1879, 0.7111, 0.4904], ["La", 0.4497, 0.3368, 0.7119], ["Y", 0.1851, 0.1668, 0.7617], ["O", 0.2709, 0.2702, 0.3304], ["O", 0.1801, 0.1868, 0.0483], ["Y", 0.8571, 0.9313, 0.9954], ["O", 0.7656, 0.5055, 0.3309], ["La", 0.3029, 0.6646, 0.1961], ["Y", 0.7118, 0.5952, 0.7101], ["O", 0.0441, 0.6221, 0.593], ["La", 0.9737, 0.7763, 0.7014], ["O", 0.883, 0.604, 0.1123], ["La", 0.9231, 0.5566, 0.4438], ["La", 0.479, 0.6748, 0.4881], ["O", 0.0905, 0.8341, 0.3864], ["O", 0.0194, 0.9285, 0.114], ["La", 0.439, 0.9361, 0.2902], ["O", 0.5351, 0.5435, 0.3537], ["La", 0.8476, 0.3572, 0.7727], ["Y", 0.1499, 0.4111, 0.2919], ["La", 0.4549, 0.3543, 0.2711], ["La", 0.1498, 0.4508, 0.6345], ["La", 0.9786, 0.2298, 0.0343], ["O", 0.8238, 0.0973, 0.0419], ["O", 0.3359, 0.7529, 0.3735], ["O", 0.0249, 0.3837, 0.4456], ["O", 0.5565, 0.5317, 0.6213], ["La", 0.6658, 0.6784, 0.2499], ["O", 0.2836, 0.02, 0.3858], ["O", 0.6467, 0.535, 0.0905], ["Y", 0.744, 0.6392, 0.9714], ["O", 0.2415, 0.0643, 0.6197], ["O", 0.2976, 0.9732, 0.1211], ["O", 0.694, 0.9972, 0.6024], ["O", 0.9964, 0.1943, 0.7904], ["La", 0.4017, 0.6412, 0.7849], ["O", 0.1724, 0.8336, 0.6352], ["O", 0.0845, 0.406, 0.1135], ["O", 0.5013, 0.9587, 0.8182], ["O", 0.3169, 0.2557, 0.8545], ["Y", 0.3331, 0.9236, 0.722], ["O", 0.883, 0.6413, 0.8393], ["O", 0.4553, 0.7967, 0.6479], ["Y", 0.9087, 0.2212, 0.3961], ["O", 0.535, 0.0267, 0.09], ["O", 0.8394, 0.7479, 0.3521], ["O", 0.1217, 0.5948, 0.3361], ["O", 0.1221, 0.4519, 0.8328], ["O", 0.8887, 0.2682, 0.2171]]}, "notes_on_the_results": {"known_limit": "Against 12 measured cases on GaN and SiC, ten of this method's conduction edges were within about 0.8 eV, as often high as low. MgO's was about 3 eV too low, and that of an oxide of Al and Ti 1.5 eV too high. So a change in the barrier for electrons between insulators was no better than predicting none. "}, "run_times": ["r²SCAN and HSE06 on the channel's crystal in our DFT code (4 atoms): 11 s on 16 vCPUs (Intel Xeon).", "melt, quench and vibrations of the glass with PET-MAD, 6 runs (95 atoms): 1,310 to 1,797 s each on 4 vCPUs (AMD EPYC).", "r²SCAN relaxation of the glass in our DFT code, 6 runs (95 atoms): 314 to 618 s each on 16 vCPUs (AMD EPYC, Intel Xeon).", "levels of the glass in our DFT code, once with HSE06 and twice with dielectric-dependent PBE0, 6 runs (95 atoms): 247 to 301 s each on 16 vCPUs (AMD EPYC).", "melt and quench of the insulator on the channel with PET-MAD, 10 runs (277 atoms): 703 to 1,420 s each on 16 vCPUs (AMD EPYC, Intel Xeon).", "r²SCAN relaxation of the stack in our DFT code, 10 runs (367 atoms): 525 to 2,185 s each on 16 vCPUs (AMD EPYC, Intel Xeon)."]}